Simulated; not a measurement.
{"formula": "PbMo6Se8", "space_group": "R-3", "property": "Bader charges", "method": {"name": "r²SCAN, with Bader's analysis of the density", "program": "our DFT code", "known_error": "In our tests on over 100 crystals, our DFT code's and VASP's mean charges of an element differed by 0.01 e in the median, and by about 0.3 e at most, in perchlorates, where our DFT code's match a calculation with all the electrons."}, "notes": ["Sites are numbered by element in the order of the structure's list, and are given only where an element's atoms differ by 0.05 e or more.", "A Bader charge is not an oxidation state: in a salt it's usually smaller, and in an alloy it also counts how the atoms share the space.", "Our own script averages the atoms' charges, and gives any maximum of the density on a bond between two like atoms of a non-metal or metalloid to those atoms.", "Electrons between the atoms, as in an electride, count as an atom's unless the density has a maximum there.", "The values leave out spin–orbit coupling."], "structure": {"cell": {"a": 9.652, "c": 12.051}, "sites": [["Pb", "3a", 0, 0, 0], ["Mo", "18f", 0.0134, 0.1655, 0.4083], ["Se", "6c", 0, 0, 0.2434], ["Se", "18f", 0.0052, 0.3716, 0.2508]], "relaxed_in": "r²SCAN", "starting_structure": "a calculated one from the Materials Project"}, "values": {"mean_charges_e": {"Pb": 1.08, "Mo": 0.85, "Se": -0.77}, "charges_of_unlike_sites_e": {"Se1": -0.69, "Se2": -0.8}, "mean_basin_volumes_Å3": {"Pb": 25.1, "Mo": 14.2, "Se": 26.7}}, "ground_state": {"method": "r²SCAN", "program": "our DFT code", "energy_above_hull_meV_per_atom": 1, "magnetic_order": "none"}, "notes_on_the_results": {"notes": ["The remaining notes are on the crystal's structure and ground state.", "The ground state's Fermi level lies about 0.2 eV below a gap of about 1.0 eV, with 2 holes between them for every 15 atoms."]}, "run_times": {"this_property": ["Our DFT code, r²SCAN single point with Bader charges (15 atoms, 250 k-points): 20 s on 16 vCPUs (AMD EPYC)."]}}